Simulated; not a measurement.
{"formula": "As2Se2Cl", "space_group": "P-1", "property": "orbital make-up of the electronic states", "method": {"name": "r²SCAN+rVV10, with Löwdin's projections of the states", "program": "our DFT code", "known_error": "In our tests on 61 crystals, our DFT code and VASP agreed within 0.05 eV on a centre and 1 point on a share nine times in ten, but another choice of orbitals often changes a share by 10 to 60% of itself, and typically moves a centre by 0.1 eV, or by 0.3 for an early metal's d and 0.7 for a metal's p."}, "notes": ["Our DFT code projects the states on free atoms' orbitals, made orthogonal by Löwdin's method, and our own script averages over energy, so counts and shares are approximate.", "A shell's centre is the mean energy of the middle 80% of its filled states, over all its element's atoms, and its marks are the means around their 10% and 90% points. Its count includes its share of the bonds, so a formally empty shell has one too.", "Energies are from the valence-band top, and states are counted down to −17 eV. A shell may have gaps between its marks, so its centre is a mean and needn't be a level. Weight in a distant band can pull a mark far out, and the centre too.", "The shares of the highest filled and the lowest empty state are means over any states that are degenerate with them. Those within 0.3 eV can differ, since a flatter band nearby can outweigh that state.", "The rest of the states lies in shells that aren't named, such as most elements' outer s, or in no orbital, as between the atoms.", "These states are calculated without spin–orbit coupling, which would split Se 4p.", "The remaining notes are on the crystal's structure and ground state.", "The gap in r²SCAN+rVV10 is typically 20 to 30% too narrow, by our tests."], "structure": {"cell": {"a": 5.543, "b": 6.893, "c": 7.946, "alpha": 79.08, "beta": 78.55, "gamma": 84.08}, "sites": [["As", "2i", 0.0483, 0.1728, 0.4229], ["As", "2i", 0.204, 0.3132, 0.9302], ["Se", "2i", 0.1644, 0.0307, 0.1665], ["Se", "2i", 0.2207, 0.5692, 0.0947], ["Cl", "2i", 0.3473, 0.7275, 0.5801]], "relaxed_in": "r²SCAN+rVV10", "starting_structure": "a calculated one from the Alexandria database"}, "values": {"filled_shells": {"As 4s": {"electrons_per_atom": 1.8, "centre_eV": -9.99, "lower_mark_eV": -14.9, "upper_mark_eV": -2.9}, "As 4p": {"electrons_per_atom": 2.8, "centre_eV": null, "lower_mark_eV": null, "upper_mark_eV": -0.8}, "Se 4p": {"electrons_per_atom": 4.3, "centre_eV": -2.3, "lower_mark_eV": -6.4, "upper_mark_eV": -0.4}, "Cl 3p": {"electrons_per_atom": 5.3, "centre_eV": -3.13, "lower_mark_eV": -5.4, "upper_mark_eV": -1.5}}, "shares_within_0.3_eV_of_the_valence_band_top_percent": {"Se 4p": 59, "As 4p": 26, "Cl 3p": 7, "As 4s": 6, "the rest": 2}, "shares_within_0.3_eV_of_the_conduction_band_bottom_percent": {"As 4p": 61, "Se 4p": 22, "As 4s": 2, "Cl 3p": 2, "the rest": 12}, "shares_of_the_highest_filled_state_percent": {"As 4p": 43, "Se 4p": 33, "Cl 3p": 14, "As 4s": 7, "the rest": 3}, "shares_of_the_lowest_empty_state_percent": {"As 4p": 66, "Se 4p": 14, "Cl 3p": 4, "As 4s": 1, "the rest": 16}}, "ground_state": {"method": "r²SCAN+rVV10", "program": "our DFT code", "energy_above_hull_meV_per_atom": 63, "magnetic_order": "none"}, "notes_on_the_results": {"notes": ["Part of As 4p lies far down, among the s bands, which pull its lower mark down to −10.6 eV, and can pull its centre too, which comes out at −3.63 eV, so neither is given as a value."]}, "run_times": {"this_property": ["Our DFT code, r²SCAN+rVV10 single point with density of states (10 atoms, 80 k-points, 640-point k-mesh for the density of states): 60 s on 16 vCPUs (Intel Xeon)."]}}